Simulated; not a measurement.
{"formula": "Zr3Al3C5", "space_group": "P6_3/mmc", "property": "surface energy and work function", "of": {"face": "(1 0 -1 1)", "terminations": ["C, with Zr at 0.24 Å beneath it as cut", "ZrAlC, with AlC at 0.32 Å beneath it as cut"]}, "method": {"name": "r²SCAN on a slab", "program": "dft", "known_error": "In our r²SCAN tests, work functions were 0.2 eV too low on average and up to 0.7 (37 faces of 16 crystals), and five elements' mean surface energies within 21% of measurement; compounds' are untested."}, "notes": ["The surface stress is rough: in our test on one face of a metal, it went from 0.8 to 1.9 N/m with the mesh and the thickness.", "The cut parts a slightly buckled plane of atoms, and a face that ends in the whole plane can have very different values.", "The slab's two sides differ, so its energy and stress are their means, and any pair of numbers is in the order of the terminations.", "The slab is bare and stoichiometric. A learned potential (PET-OMat) chose its cut and starting positions, from which r²SCAN relaxed it, with its middle held. A reconstruction may have been missed, and no other thickness was tried."], "structure": {"cell": {"a": 3.348, "c": 27.636}, "sites": [["Zr", "2a", 0, 0, 0], ["Zr", "4f", "1/3", "2/3", 0.5955], ["Al", "2b", 0, 0, 0.25], ["Al", "4f", "1/3", "2/3", 0.1774], ["C", "2c", "1/3", "2/3", 0.25], ["C", "4e", 0, 0, 0.1525], ["C", "4f", "1/3", "2/3", 0.0502]], "relaxed_in": "r²SCAN", "starting_structure": "a calculated one from the Materials Project", "slab": {"atoms": 88, "thickness_A": 11.5, "surface_cell": {"a": 3.35, "b": 27.84, "gamma": 86.6}}}, "values": {"mean_surface_energy_J_per_m2": 3.18, "work_function_eV": [3.7, 4.37], "mean_tensile_surface_stress_averaged_over_directions_N_per_m": -1.1, "outer_atoms_move_out_from_slab_middle_A": [{"C": -0.23}, {"Al": -0.2, "Zr": -0.21, "C": -0.28}]}, "ground_state": {"method": "r²SCAN", "program": "dft", "energy_above_hull_meV_per_atom": 0, "magnetic_order": "none"}, "notes_on_the_results": {"notes": ["Relaxing forms new Al–C bonds of 1.94 Å in place of severed ones.", "The cut breaks 19.3 Zr–Zr (3.27 to 3.35 Å), 17.2 Zr–C (2.30 to 2.49 Å), 7.5 Al–C (1.93 to 2.05 Å) and 5.4 Zr–Al (2.98 Å) bonds per nm², besides 1.1 Al–C (2.70 Å) contacts, for the two new faces together.", "Another cut of this face gives 3.19 J/m², as the mean of its two sides."]}, "run_times": {"this_property": ["The learned potential PET-OMat, first guess at the structure, which DFT may not use (22 atoms): 11 s on 4 vCPUs (AMD EPYC).", "The learned potential PET-OMat, screening and relaxations of candidate slabs, 4 runs: from 62 s (at most 112 atoms, 1 face) to 2.6 min (at most 200 atoms, 6 faces) on 16 vCPUs, summing to 6.9 min.", "r²SCAN relaxation in a fixed cell, 4 runs (cell with vacuum): from 43 s (22 atoms, 121 k-points, 7 steps) to 28 min (88 atoms, 22 k-points, 8 steps) on 16 vCPUs (AMD EPYC), summing to 55 min.", "r²SCAN single point, 7 runs: from 7 s (22 atoms, 867 k-points) to 6.3 min (88 atoms, 34 k-points, cell with vacuum) on 16 vCPUs, summing to 17 min.", "Together these used 21 vCPU-hours.", "These runs were for 4 cuts of its faces together."]}}